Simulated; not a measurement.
{"formula": "HfCoPtZn", "space_group": "F-43m", "property": "magnetic moments under pressure", "method": {"name": "r²SCAN, from cells of slightly less and more volume with the shape and atoms relaxed, at 0 K", "program": "dft", "known_error": "In our tests of r²SCAN on three strongly magnetic metals, the net moment's fall with pressure was within 12% of the measured one in two of them, but three times too small in YFe₂, and in 29 crystals whose d ln m/d ln V was 1 or more, another meta-GGA found no magnetic order in half, and typically differed by a factor of two in the rest."}, "notes": ["The values leave out spin–orbit coupling.", "The remaining notes are on the crystal's structure and ground state.", "r²SCAN puts the magnetic metals Cr, Fe and Co too low in energy beside many of their compounds, so one that has been made can seem unstable, most of all where that element is among its competing phases.", "r²SCAN can give a metal moments that are too large, or that the real one lacks, and can choose the wrong order."], "structure": {"cell": {"a": 6.229}, "sites": [["Hf", "4a", 0, 0, 0], ["Co", "4c", 0.25, 0.25, 0.25], ["Pt", "4d", 0.75, 0.75, 0.75], ["Zn", "4b", 0.5, 0.5, 0.5]], "relaxed_in": "r²SCAN", "starting_structure": "a calculated one from the Open Quantum Materials Database"}, "values": {"log_moment_slope_with_log_volume": 0.91, "hydrostatic_bulk_modulus_GPa": 175}, "ground_state": {"method": "r²SCAN", "program": "dft", "energy_above_hull_meV_per_atom": 26, "magnetic_order": "antiferromagnetic"}, "notes_on_the_results": {"notes": ["With 2% less and more volume (steps of 0.02 in ln V), and the shape and atoms relaxed, in the same magnetic order, the pressure changes by +3.65 and −3.33 GPa, which is a bulk modulus of 175 GPa.", "The integral of the spin density's size, which is 0.50 μB per atom, changes by −1.84% when squeezed and by +1.80% when stretched, so d ln m/d ln V is 0.91."]}, "run_times": {"this_property": ["r²SCAN relaxation in a fixed cell, 7 runs (8 atoms, 720 k-points, spin-polarised, 1 step): 26 to 66 s each on 16 vCPUs (Intel Xeon), summing to 4.5 min."]}}